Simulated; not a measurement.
{"formula": "HfO2", "space_group": "P4_2/nmc", "property": "surface energy and band edges", "of": {"face": "(1 0 1)", "termination": "O, with O at 0.32 Å and 2 Hf at 0.89 Å beneath it as cut"}, "method": {"name": "r²SCAN on a slab, with HSE06 for the band edges that are marked so", "program": "dft", "known_error": "In our tests on ten faces, ionisation energies were on average 0.4 eV off in HSE06 and 0.8 in r²SCAN, and up to 1.1 and 1.7 too low (MgO), and seven faces' affinities 0.3 and 0.4 eV off on average, and up to 0.9 and 1.2; the surface energy is untested."}, "notes": ["The band edges are the crystal's own, and leave out the face's states in the gap.", "The cut breaks 17.7 Hf–O (2.06 to 2.39 Å) bonds per nm², for the two new faces together.", "The slab is bare and stoichiometric. A learned potential (PET-OMat) chose its cut and starting positions, from which r²SCAN relaxed it, with its middle held. A reconstruction may have been missed.", "The values leave out spin–orbit coupling.", "The remaining notes are on the crystal's structure and ground state.", "The gap in r²SCAN is typically 20 to 30% too narrow, by our tests."], "values": {"surface_energy_J_per_m2": 1.32, "ionisation_energy_eV": 7.53, "electron_affinity_eV": 2.27, "ionisation_energy_hse06_eV": 8.23, "electron_affinity_hse06_eV": 1.86, "gap_at_face_eV": 5.01, "filled_surface_states_above_valence_top_eV": 0.25, "tensile_surface_stress_averaged_over_directions_N_per_m": 4.0, "outer_atoms_move_out_from_slab_middle_A": {"O": 0.01}}, "measured": ["Measured on HfO2 (phase not stated): electron affinity 2.7 eV.", "Measured on HfO2 (phase not stated): electron affinity 2.5 eV."], "structure": {"origin_choice": 2, "cell": {"a": 3.577, "c": 5.202}, "sites": [["Hf", "2a", 0.75, 0.25, 0.75], ["O", "4d", 0.25, 0.25, 0.0539]], "relaxed_in": "r²SCAN", "starting_structure": "a calculated one from the Materials Project", "slab": {"atoms": 84, "thickness_A": 20.6, "surface_cell": {"a": 3.58, "b": 12.63, "gamma": 90.0}}}, "ground_state": {"method": "r²SCAN", "program": "dft", "energy_above_hull_meV_per_atom": 48, "magnetic_order": "none"}, "notes_on_the_results": {"notes": ["Relaxing doubles the face's cell.", "The remaining notes are on the crystal's structure and ground state.", "The crystal lies 48 meV per atom above another structure of this formula, a measured one (COD 1528988) in space group P2_1/c."]}, "run_times": {"this_property": ["The learned potential PET-OMat, screening and relaxations of candidate slabs, 3 runs (at most 128 atoms): from 65 s (1 face) to 6.9 min (12 faces) on 16 vCPUs, summing to 9.8 min.", "r²SCAN relaxation in a fixed cell, 8 runs (cell with vacuum): from 24 s (24 atoms, 20 k-points, 5 steps) to 14 min (72 atoms, 10 k-points, 12 steps) on 16 vCPUs, summing to 41 min.", "r²SCAN single point, 11 runs: from 5 s (6 atoms, 180 k-points) to 2.3 min (60 atoms, 4 k-points, cell with vacuum) on 4 vCPUs, summing to 7.6 min.", "r²SCAN single point, 5 runs (cell with vacuum): from 13 s (24 atoms, 36 k-points) to 2.0 min (84 atoms, 12 k-points) on 16 vCPUs, summing to 4.9 min.", "r²SCAN single point with band energies, 4 runs (cell with vacuum): from 32 s (36 atoms, 24 k-points, bands at 37 k-points) to 7.5 min (72 atoms, 12 k-points, bands at 23 k-points) on 16 vCPUs (AMD EPYC), summing to 14 min.", "r²SCAN single point with band energies, 2 runs (6 atoms, bands at 1 k-point): 1 s (108 k-points) and 3 s (72 k-points) on 4 vCPUs.", "HSE06 single point with band energies (6 atoms, 72 k-points, bands at 3 k-points): 8 s on 16 vCPUs (AMD EPYC).", "HSE06 single point, 4 runs (cell with vacuum): from 78 s (24 atoms, 12 k-points) to 71 min (60 atoms, 4 k-points) on 16 vCPUs, summing to 2.0 h.", "Together these used 51 vCPU-hours.", "These runs were for 4 cuts of its faces together."]}}